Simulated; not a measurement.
{"material": "Ir(111) on N-ended TaN(0001) (tungsten carbide structure)", "family": "metal films on ceramics with which they would react", "design": {"metal": "Ir(111)", "substrate": "theta-TaN(0001):N"}, "interface": "Ir(111) on N-ended TaN(0001) (tungsten carbide structure)", "metal_structure": "fcc", "model": "A clean film on a clean face, at 0 K. It is strained to a common cell with at least six of its atoms to a layer, and never to a smaller one or a multiple of that, even where the two lattices match, so it usually meets the face at many different sites. The work of adhesion is the work to part them, or twice the metal's surface energy if that is less. The contact angle follows from it by the Young–Dupré equation.", "method": "r²SCAN+rVV10 with PAW at 450 eV, in the DFT code. The learned potential PET-MAD searched for the face's reconstruction and the film's placing, and DFT relaxed the lowest that it found, with the ceramic's lower half held and the film's outer layers rigid. There is no dipole correction. Each material's crystal and surface energy, and an insulator's band edges, were calculated once beforehand, and aren't among this design's timed runs.", "check_against_measurements": {"summary": "This method failed its check. On 45 pairs that would react, changes in the work of adhesion were 1.3 J/m² from those of liquid drops, mostly read at second hand, where 0.45 was allowed and predicting none gives 0.94. Under half of the large changes had the right sign. The drops' works were divided by 0.78, for temperature. A real drop lies on the products of its reaction, while this film lies on the unreacted crystal. The angle was not scored, and the height and any barrier are unchecked.", "properties": {}}, "warnings": ["This face's ending names its highest atoms, or an ionic crystal's highest cation, which needn't make up its whole outer plane."], "work_of_adhesion_J_per_m2": 2.85, "work_to_part_J_per_m2": 2.85, "work_to_part_before_sides_relax_J_per_m2": 3.91, "work_to_part_by_PET_MAD_J_per_m2": 1.82, "given_back_as_sides_relax_J_per_m2": {"film": 0.38, "ceramic": 0.69}, "contact_angle_degrees": 91, "metal_surface_energy_J_per_m2": 2.91, "ceramic_surface_energy_mean_of_both_faces_J_per_m2": 4.51, "first_layer_above_highest_ceramic_atom_angstrom": 1.91, "first_layer_to_nearest_ceramic_atom": {"Ir–Ta": {"least_angstrom": 2.94, "mean_angstrom": 3.34, "film_atoms": 12, "film_atoms_near_the_least": 5, "near_means_within_angstrom": 0.35}, "Ir–N": {"least_angstrom": 2.0, "mean_angstrom": 2.12, "film_atoms": 12, "film_atoms_near_the_least": 10, "near_means_within_angstrom": 0.35}}, "in_the_top_angstrom_of_a_cell_of_the_bare_face": "1 N", "area_angstrom2": 74.3, "film_principal_strains": [0.0398, -0.0642], "angle_as_laid_between_film_shortest_in_plane_bond_and_face_shortest_repeat_degrees": 27.5, "k_mesh": [5, 2, 1], "crystals": ["TaN is indexed in P-6m2, with a = 2.930 Å, c = 2.880 Å, as DFT relaxed it. It started from the Crystallography Open Database's entry 1538016, which PET-MAD relaxed first."], "structure_relaxed_by_PET_MAD": {"cell_angstrom": [[-4.395, 2.537, 0.0], [-7.325, -12.686, 0.0], [0.0, 0.0, 26.624]], "elements": ["Ta", "Ta", "Ta", "Ta", "Ta", "Ta", "Ta", "Ta", "Ta", "Ta", "N", "N", "N", "N", "N", "N", "N", "N", "N", "N", "Ta", "Ta", "Ta", "Ta", "Ta", "Ta", "Ta", "Ta", "Ta", "Ta", "N", "N", "N", "N", "N", "N", "N", "N", "N", "N", "Ta", "Ta", "Ta", "Ta", "Ta", "Ta", "Ta", "Ta", "Ta", "Ta", "N", "N", "N", "N", "N", "N", "N", "N", "N", "N", "Ir", "Ir", "Ir", "Ir", "Ir", "Ir", "Ir", "Ir", "Ir", "Ir", "Ir", "Ir", "Ir", "Ir", "Ir", "Ir", "Ir", "Ir", "Ir", "Ir", "Ir", "Ir", "Ir", "Ir", "Ir", "Ir", "Ir", "Ir", "Ir", "Ir", "Ir", "Ir", "Ir", "Ir", "Ir", "Ir", "Ir", "Ir", "Ir", "Ir", "Ir", "Ir", "Ir", "Ir", "Ir", "Ir", "Ir", "Ir"], "positions_angstrom": [[-10.25, -7.615, 5.5], [-8.785, -10.152, 5.5], [-8.785, -5.078, 5.5], [-7.32, -7.615, 5.5], [-7.32, -2.54, 5.5], [-5.855, -5.078, 5.5], [-5.855, -0.003, 5.5], [-4.39, -2.54, 5.5], [-4.39, 2.534, 5.5], [-2.925, -0.003, 5.5], [-8.79, -8.457, 6.962], [-7.325, -10.994, 6.962], [-7.325, -5.92, 6.962], [-5.86, -8.457, 6.962], [-5.86, -3.382, 6.962], [-4.395, -5.92, 6.962], [-4.395, -0.845, 6.962], [-2.93, -3.382, 6.962], [-10.255, -10.994, 6.962], [-1.465, -0.845, 6.962], [-5.86, -10.149, 8.377], [-8.79, -10.149, 8.377], [-4.395, -7.612, 8.377], [-7.325, -7.612, 8.377], [-2.93, -5.075, 8.377], [-5.86, -5.075, 8.377], [-1.465, -2.537, 8.377], [-4.395, -2.537, 8.377], [0.0, 0.0, 8.377], [-2.93, -0.0, 8.377], [-8.793, -8.456, 9.778], [-7.325, -10.995, 9.783], [-7.328, -5.916, 9.774], [-5.857, -8.455, 9.779], [-5.856, -3.38, 9.772], [-4.394, -5.922, 9.772], [-4.394, -0.848, 9.778], [-2.933, -3.38, 9.772], [-2.927, 1.694, 9.783], [-1.467, -0.842, 9.774], [-10.26, -7.6, 11.282], [-8.775, -10.14, 11.299], [-8.774, -5.06, 11.292], [-7.326, -7.6, 11.27], [-7.324, -2.53, 11.257], [-5.866, -5.07, 11.263], [-5.865, 0.001, 11.272], [-4.398, -2.553, 11.296], [-11.719, -10.159, 11.289], [-2.939, 0.001, 11.278], [-8.804, -8.392, 12.479], [-7.297, -11.053, 12.488], [-7.274, -5.943, 12.484], [-5.848, -8.415, 12.476], [-5.924, -3.397, 12.48], [-4.4, -5.849, 12.468], [-4.422, -0.874, 12.473], [-2.886, -3.403, 12.476], [-2.88, 1.703, 12.479], [-1.508, -0.85, 12.478], [-9.502, -10.646, 14.39], [-11.599, -9.193, 14.478], [-11.664, -11.968, 14.665], [-11.8, -14.487, 14.288], [-13.849, -10.796, 14.425], [-14.214, -13.577, 14.476], [-13.81, -16.209, 14.463], [-14.337, -18.921, 14.498], [-16.278, -15.396, 14.411], [-16.708, -17.999, 14.235], [-9.277, -7.951, 14.433], [-11.492, -6.601, 14.655], [-8.605, -9.223, 16.726], [-10.767, -7.911, 16.756], [-10.895, -10.615, 16.738], [-11.016, -13.407, 16.73], [-13.125, -9.418, 16.691], [-13.264, -12.191, 16.711], [-13.32, -14.869, 16.676], [-13.428, -17.659, 16.672], [-15.569, -13.667, 16.689], [-15.618, -16.402, 16.702], [-15.815, -19.134, 16.673], [-17.977, -17.809, 16.716], [-7.792, -7.818, 18.91], [-9.989, -6.55, 18.91], [-10.111, -9.298, 18.91], [-10.233, -12.047, 18.91], [-12.309, -8.03, 18.91], [-12.431, -10.778, 18.91], [-12.553, -13.527, 18.91], [-12.675, -16.276, 18.91], [-14.75, -12.259, 18.91], [-14.872, -15.007, 18.91], [-14.994, -17.756, 18.91], [-17.192, -16.487, 18.91], [-9.42, -10.638, 21.124], [-11.617, -9.369, 21.124], [-11.739, -12.118, 21.124], [-11.861, -14.866, 21.124], [-13.936, -10.849, 21.124], [-14.058, -13.598, 21.124], [-14.181, -16.346, 21.124], [-14.303, -19.095, 21.124], [-16.378, -15.078, 21.124], [-16.5, -17.827, 21.124], [-9.298, -7.889, 21.124], [-11.495, -6.62, 21.124]]}, "structure_relaxed_by_DFT": {"cell_angstrom": [[-4.395, 2.537, 0.0], [-7.325, -12.686, 0.0], [0.0, 0.0, 26.624]], "elements": ["Ta", "Ta", "Ta", "Ta", "Ta", "Ta", "Ta", "Ta", "Ta", "Ta", "N", "N", "N", "N", "N", "N", "N", "N", "N", "N", "Ta", "Ta", "Ta", "Ta", "Ta", "Ta", "Ta", "Ta", "Ta", "Ta", "N", "N", "N", "N", "N", "N", "N", "N", "N", "N", "Ta", "Ta", "Ta", "Ta", "Ta", "Ta", "Ta", "Ta", "Ta", "Ta", "N", "N", "N", "N", "N", "N", "N", "N", "N", "N", "Ir", "Ir", "Ir", "Ir", "Ir", "Ir", "Ir", "Ir", "Ir", "Ir", "Ir", "Ir", "Ir", "Ir", "Ir", "Ir", "Ir", "Ir", "Ir", "Ir", "Ir", "Ir", "Ir", "Ir", "Ir", "Ir", "Ir", "Ir", "Ir", "Ir", "Ir", "Ir", "Ir", "Ir", "Ir", "Ir", "Ir", "Ir", "Ir", "Ir", "Ir", "Ir", "Ir", "Ir", "Ir", "Ir", "Ir", "Ir"], "positions_angstrom": [[-10.25, -7.615, 5.5], [-8.785, -10.152, 5.5], [-8.785, -5.078, 5.5], [-7.32, -7.615, 5.5], [-7.32, -2.54, 5.5], [-5.855, -5.078, 5.5], [-5.855, -0.003, 5.5], [-4.39, -2.54, 5.5], [-4.39, 2.534, 5.5], [-2.925, -0.003, 5.5], [-8.79, -8.457, 6.962], [-7.325, -10.994, 6.962], [-7.325, -5.92, 6.962], [-5.86, -8.457, 6.962], [-5.86, -3.382, 6.962], [-4.395, -5.92, 6.962], [-4.395, -0.845, 6.962], [-2.93, -3.382, 6.962], [-10.255, -10.994, 6.962], [-1.465, -0.845, 6.962], [-5.86, -10.149, 8.377], [-8.79, -10.149, 8.377], [-4.395, -7.612, 8.377], [-7.325, -7.612, 8.377], [-2.93, -5.075, 8.377], [-5.86, -5.075, 8.377], [-1.465, -2.537, 8.377], [-4.395, -2.537, 8.377], [0.0, 0.0, 8.377], [-2.93, 0.0, 8.377], [-8.799, -8.463, 9.797], [-7.33, -10.994, 9.802], [-7.331, -5.918, 9.792], [-5.853, -8.459, 9.789], [-5.855, -3.38, 9.786], [-4.395, -5.925, 9.787], [-4.389, -0.852, 9.789], [-2.935, -3.38, 9.789], [-2.925, 1.691, 9.796], [-1.467, -0.84, 9.785], [-10.271, -7.601, 11.288], [-8.773, -10.145, 11.318], [-8.77, -5.063, 11.306], [-7.334, -7.614, 11.249], [-7.323, -2.532, 11.254], [-5.87, -5.07, 11.258], [-5.855, 0.006, 11.252], [-4.389, -2.554, 11.315], [-11.729, -10.169, 11.274], [-2.942, 0.003, 11.281], [-8.784, -8.387, 12.475], [-7.286, -11.064, 12.493], [-7.266, -5.961, 12.472], [-5.854, -8.411, 12.473], [-5.921, -3.396, 12.474], [-4.403, -5.836, 12.462], [-4.435, -0.868, 12.479], [-2.88, -3.404, 12.46], [-2.916, 1.692, 12.479], [-1.49, -0.878, 12.469], [-9.437, -10.605, 14.293], [-11.573, -9.222, 14.45], [-11.61, -11.947, 14.587], [-11.813, -14.48, 14.257], [-13.838, -10.81, 14.367], [-14.255, -13.614, 14.428], [-13.764, -16.218, 14.429], [-14.331, -18.9, 14.464], [-16.254, -15.422, 14.379], [-16.695, -17.979, 14.175], [-9.252, -7.938, 14.396], [-11.47, -6.622, 14.588], [-8.589, -9.214, 16.674], [-10.764, -7.919, 16.704], [-10.869, -10.624, 16.671], [-11.016, -13.421, 16.66], [-13.102, -9.421, 16.643], [-13.245, -12.184, 16.63], [-13.319, -14.879, 16.629], [-13.412, -17.661, 16.642], [-15.549, -13.654, 16.662], [-15.609, -16.411, 16.665], [-15.791, -19.127, 16.638], [-17.968, -17.825, 16.633], [-7.789, -7.838, 18.863], [-9.986, -6.569, 18.863], [-10.108, -9.318, 18.863], [-10.23, -12.067, 18.863], [-12.306, -8.049, 18.863], [-12.428, -10.798, 18.863], [-12.55, -13.547, 18.863], [-12.672, -16.296, 18.863], [-14.747, -12.278, 18.863], [-14.869, -15.027, 18.863], [-14.992, -17.776, 18.863], [-17.189, -16.507, 18.863], [-9.417, -10.657, 21.077], [-11.614, -9.389, 21.077], [-11.736, -12.137, 21.077], [-11.858, -14.886, 21.077], [-13.934, -10.869, 21.077], [-14.056, -13.618, 21.077], [-14.178, -16.366, 21.077], [-14.3, -19.115, 21.077], [-16.375, -15.098, 21.077], [-16.497, -17.846, 21.077], [-9.295, -7.908, 21.077], [-11.492, -6.64, 21.077]]}, "notes_on_the_results": {"warnings": ["By PET-MAD's energies of known phases, these two would react, by 0.18 eV an atom. This is their contact before any new phase has grown."]}, "run_times": ["search of a film's placings with PET-MAD (108 atoms): 65 s on 16 vCPUs (Intel Xeon).", "r²SCAN+rVV10 relaxation of a slab, 5 runs (48 to 108 atoms): 36 to 554 s each on 16 vCPUs (AMD EPYC, Intel Xeon)."]}